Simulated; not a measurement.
{"film": "amorphous In–Ga–Zn oxide (In:Ga:Zn = 1:1:2)", "defect": "an oxygen vacancy", "series": "Oxygen vacancies in amorphous In–Ga–Zn oxide (In:Ga:Zn = 1:1:2), from site to site", "method": "Plane-wave PAW DFT in our DFT code, at the one k-point (¼, ¼, ¼) and at the film's own fixed lattice. r²SCAN found the structures, with the middle of a smooth cutoff at 330 eV in the searches and then at 540 eV. HSE06, DD-PBE0 and HISS are single points at those structures, at 510 eV. DD-PBE0 has 1/ε∞ = 0.28 of exact exchange, by the film's calculated ε∞, and HISS is a double range-separated hybrid. An even number of electrons was relaxed without spin, and then tested for a lower magnetic state in r²SCAN, but in the hybrids only at saddles with a narrow gap. \"HSE06, relaxed\" is no single point, but has each structure converged again in HSE06. At each charge DFT relaxed starting structures about the site, and for a full shell that stayed there a learned potential proposed more. The lowest form at the site was taken, which needn't be the lowest in the cell. Where hops were searched, it then settled, step by step, into any lower minimum that it reaches with its electrons kept, either over less than 0.2 eV or, if that minimum is no hop away, by a way no higher than its lowest hop. Values are for the settled form unless they say otherwise. A vacancy lies at that O site of the perfect film which is left over when all O are matched to those by the least movement, so it can move while trapped electrons stay on some of the same metals. An ionised one often settles at another site, and its main level then includes that move. Annealing, which wasn't done, would let an ionised one find lower sites and the glass close up further about it, and so raise its levels. A formation energy has the Fermi level at the conduction edge, counts O from ½O₂ and H from ½H₂ at rest, and has Kumagai and Oba's correction for a charge's images. A level (q/q′) is the Fermi level at which those charges tie. Levels are counted from the same method's conduction edge in the perfect cell, with its atoms at rest, so a negative one is in the gap and a positive one in the band. That edge is at Γ, from a 2×2×2 mesh. Electrons that spread over more than a quarter of the atoms are the band's, and give no value. Atoms' shares and charges, lengths and harmonic wavenumbers are r²SCAN's. A free energy adds the ideal gas and three modes for each atom that comes or goes, and no other change in the film's vibrations or edges. To see whether the glass itself had relaxed, each full shell's form was undone, with any missing O put back in the best of up to 25 holes. A form one hop away wasn't, and may include such a gain. It's the end of one of the lowest few hops, and others may end lower. In, Ga and Zn count as bonded to O within 2.65, 2.35 and 2.5 Å, and to H within 2.45, 2.2 and 2.25. A bond to O is broken or made if it passes that by 0.15 Å on both sides. Coordinates are in Å from the O, the vacant site, the H or the middle of two H.", "film's_making": "The film is modelled by 8 cubic, periodic and stoichiometric cells of 162 atoms, with no surface and no hydrogen of their own. A learned potential cooled each from a melt, at 30 K/ps from 1,900 to 700 K, at no pressure. Most compositions were cooled more slowly, but those like this one then tend to crystallise. r²SCAN relaxed the cells to zero pressure, though a cube keeps a shear stress of about 1 GPa, and aged them: it put a vacancy (neutral, and +2) or a proton at each O, or a hydride beside each metal atom, relaxed, undid that and relaxed again, and kept any form that was over 0.04 eV lower with no O–O or metal–metal bond. A wider search can still find lower ones. A sputtered or ALD film isn't made so, and its structure may differ.", "known_errors": "At 34 sites r²SCAN's search was repeated with twice the effort and another seed. Of their 60 forms, 49 kept their energy within 0.05 eV. Seven came out lower, by up to 0.4 eV (about 30% of r²SCAN's gap), and four higher, by up to 0.75. Forms in five compositions were relaxed again in cells eight times as large, in r²SCAN at the lower cutoff and with no new search. Some bare vacancies then gave their electrons to the band, and fell by 0.4 to 1.5 eV (30% of r²SCAN's gap or more), so the small cell can hold forms that a film wouldn't. They were all three neutral ones whose filled level lay within 0.3 eV of the conduction edge, three of 13 from there to 0.7, and seven of nine at +1 within 0.6, but none of 13 deeper forms. With electrons kept at the defect, 39 levels moved by 0.05 eV (root mean square; 4% of that gap), and 81 formation energies by 0.06, but 20 others, in which more than five atoms move over 0.5 Å, by 0.18 (15%). At the same structures, 16 r²SCAN levels differed in VASP by 0.04 eV, and 40 formation energies by 0.07 (root mean squares; 3 and 5% of the gap). From each method's conduction edge, 29 levels lay on average 0.57 eV higher in r²SCAN than in the RPA with G₀W₀'s edge, and 0.40 higher in HSE06 (19 and 14% of G₀W₀'s gap). DD-PBE0's and HISS's differed from the RPA's by 2 and 5% of it (root mean squares), though their gaps are 17% wider. Where the ionised vacancy barely stays at its site, how far it settles depends on the search. ", "lab_check": "We found no measured thermodynamic level or formation energy of this defect in an amorphous film, so those and their trends with composition are unchecked. In crystalline ZnO, each method makes the vacancy deep, with no stable +1 charge, as is observed. Its filled level's depth there was 32% (1.0 eV) less than its absorption peak's energy in HSE06, which misses our bar of 0.8 eV, and 9 to 11% less in DD-PBE0 and HISS. With no bar set, 53 neutral vacancies' filled levels in amorphous InGaZnO₄ were compared with the mean optical depths of states in two sorts of transistor, which were put down to vacancies only by comparison with DFT. On average HSE06's were 17 and 31% too shallow, DD-PBE0's 36 and 13% too deep, and HISS's within 15%. HSE06's gap of amorphous InGaZnO₄ is 21% under measured ones, and DD-PBE0's and HISS's are 8 to 9% over.", "cell": {"atoms": "In18 Ga18 Zn36 O90", "side_Å": 12.73, "film's_density_g/cm³": 5.67}, "site": "cell 4, site 136 (InGaZn2), an O that was chosen at random, apart from its cell's others", "that_O_in_the_perfect_film": {"its_metals_(and_how_many_O_each_has)": "Ga at 1.90 Å (4 O), Zn at 2.08 Å (4 O), In at 2.09 Å (4 O), Zn at 2.25 Å (5 O)", "Bader_charge_e": -1.3, "electron's_potential_energy_over_the_mean_at_O_eV": -0.74, "atoms_within_3.5_Å_xyz": "O 0.00 0.00 0.00; Ga 0.71 0.30 1.74; Zn 1.22 -0.81 -1.47; In -0.66 1.69 -1.04; Zn -1.09 -1.77 0.87; O 0.48 -1.55 2.17; O 2.34 -1.99 -0.26; O -2.87 -1.11 0.24; O -0.33 1.43 2.72; O 2.68 0.42 -1.60; O 2.50 0.60 1.83; O -2.53 1.18 -1.67; O -0.54 3.21 0.31; O 0.43 -1.96 -2.71; O 0.53 2.28 -2.58"}, "cell's_gap_eV": {"r²SCAN": 1.33, "HSE06": 2.48, "DD-PBE0": 3.46, "HISS": 3.37, "HSE06, relaxed": 2.56}, "calculated_static_permittivity_in_the_correction": 11.5, "charges": [{"charge": "+2", "starting_structures": "29, of which 5 went to another place or bonding", "film's_change": {"furthest_move": "Zn by 1.93 Å", "move_over_0.5_Å": "2 Zn, 2 In, 8 O and 1 Ga", "bonds_broken": "3 In–O, 1 Ga–O and 7 Zn–O", "bonds_made": "4 In–O, 2 Ga–O and 5 Zn–O"}, "atoms_within_3.5_Å_xyz": "Zn -1.19 -1.81 1.00; Zn 1.30 -0.65 -1.91; O 0.36 -1.44 1.95; O 0.55 1.16 -2.18; Ga 0.83 0.22 2.49; O 2.16 -1.74 -0.36; O -2.81 -0.99 0.31; O -0.56 3.16 -0.20; O 2.51 0.64 1.92; O -0.41 1.51 2.89; Zn 1.50 -2.79 1.09; O -2.56 1.26 -1.75; Ga -3.33 0.66 -0.20; O -1.11 -3.22 -0.48; Ga 2.22 1.89 -1.87", "formation_energy_eV": {"r²SCAN": 2.96, "HSE06": 3.24, "DD-PBE0": 4.12, "HISS": 4.32, "HSE06, relaxed": 3.29}, "of_which_the_images'_correction_in_r²SCAN_eV": 0.16}, {"charge": "+1", "starting_structures": "5, of which 1 gave electrons to the conduction band", "trapped_electrons": {"of_the_highest_filled_level": "In with 3 O has 32% (and gains 0.54 e), Zn with 3 O has 9% (and gains 0.12 e)", "closest_of_those_metals": "In–Zn at 3.05 Å, against 3.16 in the perfect film"}, "film's_change": {"furthest_move": "In by 0.88 Å", "move_over_0.5_Å": "1 In, 1 Ga, 1 Zn and 1 O", "bonds_broken": "1 In–O and 1 Zn–O", "bonds_made": "2 In–O, 1 Ga–O and 2 Zn–O"}, "trapped_electrons'_Kohn–Sham_level_eV": {"r²SCAN": -1.24, "HSE06": -1.95, "DD-PBE0": -2.87, "HISS": -2.62, "HSE06, relaxed": -1.85}, "formation_energy_eV": {"r²SCAN": 3.95, "HSE06": 4.05, "DD-PBE0": 4.53, "HISS": 4.83, "HSE06, relaxed": 4.08}, "of_which_the_images'_correction_in_r²SCAN_eV": 0.09}, {"charge": "0", "starting_structures": "32, of which 6 gave electrons to the conduction band", "trapped_electrons": {"of_the_highest_filled_level": "In with 3 O has 26% (and gains 0.88 e), Zn with 3 O has 13% (and gains 0.26 e)", "closest_of_those_metals": "In–Zn at 2.61 Å, against 3.16 in the perfect film"}, "film's_change": {"furthest_move": "Zn by 1.43 Å", "move_over_0.5_Å": "2 Zn, 2 In, 1 Ga and 1 O", "bonds_broken": "2 In–O and 3 Zn–O", "bonds_made": "2 In–O, 1 Ga–O and 3 Zn–O"}, "atoms_within_3.5_Å_xyz": "In -0.36 1.14 -0.92; Zn 1.24 -0.81 -1.58; Zn -1.11 -1.76 0.86; O 0.41 -1.51 1.94; Ga 0.85 0.15 2.51; O -2.80 -0.98 0.21; O 2.33 -1.95 -0.30; O -0.65 2.98 0.20; O -0.39 1.44 2.85; O 2.53 0.59 1.92; O 2.78 0.42 -1.70; O -2.46 1.60 -1.56; O -1.08 -3.18 -0.56; O 0.51 2.28 -2.49; Zn 1.53 -2.90 1.14; Ga -3.41 0.67 -0.20", "trapped_electrons'_Kohn–Sham_level_eV": {"r²SCAN": -1.04, "HSE06": -1.75, "DD-PBE0": -2.65, "HISS": -2.34, "HSE06, relaxed": -1.73}, "formation_energy_eV": {"r²SCAN": 3.2, "HSE06": 3.03, "DD-PBE0": 3.1, "HISS": 3.51, "HSE06, relaxed": 3.02}}], "level_(+2/0)_from_the_conduction_edge_eV": {"r²SCAN": 0.12, "HSE06": -0.11, "DD-PBE0": -0.51, "HISS": -0.41, "HSE06, relaxed": -0.13}, "stable_charge_at_the_conduction_edge,_before_any_hop": {"r²SCAN": "+2", "HSE06": "0", "DD-PBE0": "0", "HISS": "0", "HSE06, relaxed": "0"}, "those_methods_agree_on_it": false, "levels_with_every_charge_at_the_chosen_site_eV": {"(+2/+1)": {"r²SCAN": 0.98, "HSE06": 0.81, "DD-PBE0": 0.4, "HISS": 0.51, "HSE06, relaxed": 0.79}, "(+1/0)": {"r²SCAN": -0.75, "HSE06": -1.03, "DD-PBE0": -1.43, "HISS": -1.32, "HSE06, relaxed": -1.06}}, "correlation_energy_U_there,_the_second_electron's_level_less_the_first's_eV": {"r²SCAN": -1.73, "HSE06": -1.84, "DD-PBE0": -1.83, "HISS": -1.83, "HSE06, relaxed": -1.85}, "notes": ["At charge +2, the film doesn't go back once the defect is undone, but in r²SCAN stays 0.29 eV over where it began."], "note_on_the_runs": "A run of rough relaxations has up to four, with the time of all and the steps of the longest.", "run_times": ["rough r²SCAN relaxations of a search, in our DFT code, 47 runs (161 to 162 atoms): 65 to 817 s each on 8 vCPUs (AMD EPYC, Intel Xeon).", "relaxations with a learned potential, and not DFT, 2 runs (161 atoms): 5 to 6 s each on one shared H100.", "r²SCAN relaxation and single point, in our DFT code, 4 runs (161 to 162 atoms): 208 to 503 s each on 8 vCPUs (AMD EPYC).", "single points in HSE06, DD-PBE0, HISS, with the search for lower states, in our DFT code, 3 runs (161 to 162 atoms): 41 to 45 s each on one H200.", "HSE06 relaxation and single point, in our DFT code, 3 runs (161 to 162 atoms): 25 to 29 s each on one H200.", "rough r²SCAN relaxations of a search, in our DFT code, 3 runs (161 atoms): 188 to 673 s each on 4 vCPUs (AMD EPYC, Intel Xeon).", "single points in HSE06, DD-PBE0, HISS, with the search for lower states, in our DFT code (161 atoms): 7,341 s on 16 vCPUs (Intel Xeon).", "HSE06 relaxation and single point, in our DFT code (161 atoms): 2,121 s on 16 vCPUs (AMD EPYC).", "the molecule O₂ in each method, in our DFT code (2 atoms): 54 s on one H200.", "r²SCAN force constants by finite differences, in our DFT code (162 atoms): 231 s on 8 vCPUs (AMD EPYC).", "rough r²SCAN relaxations of a search, in our DFT code (162 atoms): 8 s on one H200.", "r²SCAN relaxation and single point, in our DFT code (162 atoms): 12 s on one H200.", "single points in r²SCAN, HSE06, DD-PBE0, HISS, with the search for lower states, in our DFT code (162 atoms): 126 s on one H200.", "single points in HSE06, with the search for lower states, in our DFT code (162 atoms): 39 s on one H200."]}